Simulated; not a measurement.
{"formula": "GdFe2", "space_group": "Fd-3m", "property": "Bader charges", "method": {"name": "r²SCAN, with Bader's analysis of the density", "program": "our DFT code", "known_error": "In our tests on over 100 crystals, our DFT code's and VASP's mean charges of an element differed by 0.01 e in the median, and by about 0.3 e at most, in perchlorates, where our DFT code's match a calculation with all the electrons."}, "notes": ["A Bader charge is not an oxidation state: in a salt it's usually smaller, and in an alloy it also counts how the atoms share the space.", "Our own script averages the atoms' charges, and gives any maximum of the density on a bond between two like atoms of a non-metal or metalloid to those atoms.", "Electrons between the atoms, as in an electride, count as an atom's unless the density has a maximum there.", "The remaining notes are on the crystal's structure and ground state.", "r²SCAN puts the magnetic metals Cr, Fe and Co too low in energy beside many of their compounds, so one that has been made can seem unstable, most of all where that element is among its competing phases.", "r²SCAN can give a metal moments that are too large, or that the real one lacks, and can choose the wrong order."], "values": {"mean_charges_e": {"Gd": 1.13, "Fe": -0.57}, "mean_basin_volumes_Å3": {"Gd": 17.4, "Fe": 16.5}}, "structure": {"origin_choice": 2, "cell": {"a": 7.383}, "sites": [["Gd", "8a", 0.125, 0.125, 0.125], ["Fe", "16d", 0.5, 0.5, 0.5]], "relaxed_in": "r²SCAN", "starting_structure": "a calculated one from the Materials Project"}, "ground_state": {"method": "r²SCAN", "program": "our DFT code", "energy_above_hull_meV_per_atom": 8, "magnetic_order": "ferrimagnetic"}, "run_times": {"this_property": ["Our DFT code, r²SCAN single point with Bader charges (6 atoms, 1,024 k-points, spin-polarised): 32 s on 4 vCPUs (AMD EPYC)."]}}